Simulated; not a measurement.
{"material": "amorphous Sn₅₇Ga₃₄In₉ oxide", "family": "amorphous oxide semiconductors", "design": {"base": "Sn", "second": "In", "second_percent": 9, "third": "Ga", "third_percent": 34, "fourth": null, "fourth_percent": 0}, "nominal_atomic_percent": {"Ga": 12.21, "In": 3.23, "O": 64.09, "Sn": 20.47}, "method": "One cell of this glass, which learned potentials quenched from the melt and DFT then relaxed. One cell's values scatter about the glass's. Springs kept the hot anions from pairing. So fast a quench leaves more disorder than a real glass has, and the composition may really crystallise or unmix. VASP then calculated the cells in r²SCAN+rVV10 at one k-point, without spin. A cell counts as relaxed if no force is over 0.15 eV/Å. A learned potential proposes how the ions follow a strain or a field, and directions in which it slides are pinned. That can leave one cell's modulus a fifth too high. The moduli are Voigt's averages, an upper bound. Neighbours are counted within 1.32 times the cation's usual distance to its three nearest anions, and their means are over the cations. The mean bond length averages each kind of bond's median. The formation energy is from the elements' crystals and molecules, whose runs had their own cutoff and k-meshes, with no correction. The electrons' responses are plain r²SCAN's. ε∞ is from our DFT code, by perturbation theory on a 3×3×3 mesh, with the cells as VASP had relaxed them. The ions' part of κ is VASP's, with Born charges from a finite field at one k-point. The spectrum is VASP's, of independent electrons on a 3×3×3 mesh, with the empty bands raised by HSE06's shift. Tauc's line is fitted where α is 30,000 to 200,000 per cm, and no gap is given where it ends well below the cells' lowest transitions. The index is at 633 nm, from our DFT code's ε∞, with that spectrum's dispersion.", "check_against_measurements": {"summary": "Against measurements on dense films and bulk glasses of oxides and oxynitrides, this method's mean error, and its root-mean-square error in a change, were: density 1% low and 5% (45 cases); Young's modulus 18% low and 21% (29 cases); index 1% high and 3% (34 cases); dielectric constant κ 3% low and 37% (76 cases); Tauc gap 13% low and 23% (31 cases, and 1 with no value). Over amorphous materials of all sorts, they were 1% high and 2% for 50 bond lengths, and 1% high and 13% for 53 coordination numbers. No formation energy or thermal conductivity was compared. Those cases had ε∞ from VASP's finite field at one k-point, so the index and κ with our DFT code's ε∞ haven't been compared with measurements.", "properties": {"density": {"bar": "met", "least_change_taken_as_resolved": "12%"}, "Young's modulus": {"bar": "missed, with an error in a change of 21% (23% among films), against a bar of 11% and 64% for predicting no change", "least_change_taken_as_resolved": "26%"}, "refractive index": {"bar": "missed, with an error in a change of 4.1% among films, against a bar of 3.5% and 19% for predicting no change", "least_change_taken_as_resolved": "7%"}, "dielectric constant κ": {"bar": "missed, with an error in a change of 37% (45% among films), against a bar of 15% and 90% for predicting no change", "least_change_taken_as_resolved": "57%"}, "mean bond length": {"bar": "missed, with an error in a change of 2.7% among films, against a bar of 2% and 22% for predicting no change", "least_change_taken_as_resolved": "4%"}, "mean coordination number": {"bar": "missed, with an error in a change of 13% (15% among films), against a bar of 10% and 69% for predicting no change", "least_change_taken_as_resolved": "17%"}}}, "atoms_in_the_cell": {"Ga": 13, "In": 3, "O": 66, "Sn": 21}, "density_g_per_cm3": 6.466, "youngs_modulus_gpa": 146.016, "mean_coordination": 5.568, "mean_bond_length_angstrom": 2.031, "formation_energy_ev_per_atom": -1.852, "static_dielectric_constant": 15.455, "refractive_index": 2.104, "bulk_modulus_gpa": 128.123, "shear_modulus_gpa": 55.729, "electronic_dielectric_constant": 4.238, "hse06_gap_between_levels_at_gamma_ev": 2.528, "failures": [], "structure_from_the_learned_potential": {"cubic_cell_side_angstrom": 10.73, "positions_angstrom": {"Ga": [[2.43, 1.678, 10.228], [4.77, 10.141, 0.212], [0.144, 6.34, 10.329], [1.62, 3.98, 1.014], [7.408, 8.926, 5.955], [2.795, 9.533, 3.635], [1.043, 7.178, 3.951], [2.658, 6.454, 6.367], [9.481, 0.328, 9.95], [4.272, 7.684, 8.544], [4.45, 2.439, 1.409], [6.665, 3.296, 6.756], [6.484, 6.058, 0.53]], "In": [[9.392, 8.73, 1.414], [7.489, 3.131, 10.308], [4.157, 4.432, 9.221]], "O": [[2.505, 3.078, 2.519], [4.937, 6.166, 3.92], [6.451, 1.392, 6.079], [0.038, 9.98, 0.007], [6.027, 4.631, 10.094], [5.914, 3.98, 5.175], [5.878, 9.859, 1.747], [3.337, 0.588, 3.708], [1.103, 7.373, 5.996], [5.385, 8.524, 9.684], [2.424, 0.253, 8.964], [10.629, 8.521, 3.201], [4.436, 7.086, 6.746], [8.043, 7.91, 7.625], [6.251, 2.056, 0.868], [7.507, 6.949, 9.976], [9.264, 8.941, 5.619], [10.433, 5.91, 3.958], [7.141, 2.232, 8.322], [5.196, 7.082, 1.483], [9.018, 4.33, 9.314], [3.086, 5.005, 7.422], [8.294, 2.204, 2.899], [3.672, 0.909, 0.715], [6.314, 9.695, 7.279], [8.874, 1.622, 0.474], [7.765, 7.393, 2.32], [8.876, 10.381, 2.601], [4.061, 0.165, 6.468], [0.543, 0.776, 3.0], [8.237, 4.7, 4.067], [10.4, 4.186, 1.655], [5.865, 1.562, 3.299], [6.888, 9.862, 4.371], [8.567, 3.23, 6.404], [7.508, 4.719, 1.506], [10.105, 6.928, 8.811], [4.562, 2.758, 7.732], [2.403, 7.984, 2.759], [6.583, 5.152, 7.41], [0.141, 3.097, 4.106], [3.38, 3.356, 0.094], [5.021, 3.916, 2.42], [0.431, 9.506, 7.852], [9.702, 0.874, 5.473], [6.917, 7.4, 5.022], [9.31, 5.95, 6.57], [1.504, 9.77, 5.013], [5.814, 0.242, 9.639], [2.016, 2.798, 8.733], [2.347, 5.87, 4.622], [1.7, 1.463, 6.16], [3.782, 6.405, 9.808], [8.56, 10.504, 8.388], [3.225, 9.142, 0.302], [0.578, 3.983, 6.866], [0.871, 2.259, 0.42], [9.876, 6.758, 1.021], [2.744, 8.572, 8.042], [1.45, 7.535, 10.637], [4.508, 9.063, 4.178], [3.197, 3.282, 4.948], [2.53, 5.511, 1.759], [8.119, 9.783, 0.063], [1.026, 4.796, 10.079], [10.089, 1.7, 8.636]], "Sn": [[6.056, 8.109, 3.177], [9.919, 4.4, 5.353], [5.221, 0.262, 4.696], [3.21, 7.218, 0.934], [10.156, 2.247, 2.075], [8.768, 1.328, 7.106], [5.796, 5.966, 5.705], [3.493, 4.754, 3.447], [10.163, 10.162, 4.232], [8.24, 5.965, 8.359], [10.186, 7.859, 7.018], [2.112, 10.32, 6.908], [7.269, 0.632, 1.917], [6.787, 3.494, 3.315], [2.625, 3.134, 6.861], [1.596, 9.277, 9.686], [9.079, 5.65, 2.466], [0.124, 3.518, 8.814], [5.483, 0.844, 7.813], [1.838, 1.938, 4.111], [7.191, 9.1, 9.118]]}}, "structure_relaxed_by_dft": {"cubic_cell_side_angstrom": 10.722, "positions_angstrom": {"Ga": [[2.439, 1.666, 10.226], [4.765, 10.125, 0.221], [0.136, 6.32, 10.315], [1.621, 3.975, 1.005], [7.394, 8.922, 5.952], [2.787, 9.53, 3.624], [1.045, 7.174, 3.956], [2.659, 6.469, 6.376], [9.473, 0.325, 9.936], [4.281, 7.68, 8.536], [4.44, 2.435, 1.43], [6.643, 3.294, 6.762], [6.496, 6.082, 0.552]], "In": [[9.396, 8.722, 1.399], [7.484, 3.139, 10.314], [4.177, 4.44, 9.22]], "O": [[2.514, 3.07, 2.51], [4.925, 6.175, 3.918], [6.453, 1.382, 6.08], [0.042, 9.967, 0.006], [6.043, 4.654, 10.084], [5.905, 3.975, 5.166], [5.873, 9.844, 1.755], [3.335, 0.596, 3.711], [1.091, 7.374, 5.993], [5.391, 8.514, 9.695], [2.444, 0.238, 8.954], [10.62, 8.508, 3.193], [4.455, 7.083, 6.738], [8.013, 7.898, 7.608], [6.245, 2.059, 0.874], [7.523, 6.961, 9.975], [9.255, 8.937, 5.608], [10.427, 5.898, 3.954], [7.136, 2.223, 8.329], [5.181, 7.083, 1.486], [9.02, 4.328, 9.307], [3.099, 5.009, 7.426], [8.291, 2.196, 2.906], [3.662, 0.895, 0.739], [6.287, 9.687, 7.283], [8.867, 1.626, 0.469], [7.741, 7.37, 2.292], [8.876, 10.371, 2.593], [4.053, 0.171, 6.465], [0.544, 0.776, 2.996], [8.222, 4.697, 4.072], [10.389, 4.182, 1.645], [5.851, 1.567, 3.297], [6.881, 9.862, 4.363], [8.558, 3.228, 6.402], [7.51, 4.704, 1.51], [10.088, 6.938, 8.805], [4.574, 2.763, 7.716], [2.404, 7.972, 2.753], [6.576, 5.155, 7.407], [0.149, 3.101, 4.103], [3.39, 3.349, 0.084], [5.022, 3.932, 2.42], [0.423, 9.507, 7.848], [9.694, 0.87, 5.471], [6.921, 7.392, 5.003], [9.305, 5.944, 6.569], [1.494, 9.767, 5.007], [5.798, 0.254, 9.643], [2.013, 2.767, 8.714], [2.344, 5.863, 4.63], [1.702, 1.467, 6.157], [3.781, 6.403, 9.807], [8.556, 10.475, 8.366], [3.211, 9.133, 0.295], [0.58, 3.988, 6.865], [0.864, 2.247, 0.408], [9.878, 6.747, 1.03], [2.739, 8.552, 8.016], [1.445, 7.519, 10.614], [4.501, 9.058, 4.177], [3.202, 3.285, 4.943], [2.522, 5.508, 1.758], [8.106, 9.783, 0.068], [1.037, 4.784, 10.055], [10.074, 1.69, 8.616]], "Sn": [[6.041, 8.102, 3.171], [9.908, 4.396, 5.352], [5.213, 0.266, 4.695], [3.199, 7.213, 0.929], [10.15, 2.241, 2.067], [8.741, 1.322, 7.093], [5.8, 5.959, 5.691], [3.488, 4.758, 3.442], [10.152, 10.153, 4.222], [8.23, 5.958, 8.356], [10.167, 7.86, 7.012], [2.105, 10.318, 6.901], [7.266, 0.626, 1.913], [6.782, 3.488, 3.309], [2.626, 3.144, 6.855], [1.592, 9.26, 9.67], [9.071, 5.646, 2.47], [0.127, 3.499, 8.802], [5.467, 0.843, 7.815], [1.839, 1.941, 4.109], [7.19, 9.088, 9.114]]}}, "run_times": ["r²SCAN response to a field in our DFT code, 4 runs (103 atoms): 30 to 36 s each on one H100."]}